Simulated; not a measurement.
{"step": "Hf(N(CH3)2)2(NH3)* → Hf(HN(CH3)2)(N(CH3)2)(NH2)*", "face": "HfN(100)", "about": "Part of a network of reactions for the thermal atomic layer deposition of HfN on itself. The slab was cut from the crystal at rev-vdW-DF2's lattice (a = 4.529 Å), and is 6.9 Å thick, with its lowest 50% of atoms held and Hf and N outermost. In rev-vdW-DF2 it had the lowest surface energy of 6 endings with the film's own formula, of 6 low-index faces that aren't polar, each in its smallest cell. In rev-vdW-DF2's tests of this slab with Cl, CO and an adatom, a finer k-mesh than the energies' moved an energy of adsorption by up to 0.02 eV (1.1%), a wider cell (where the site was the same) by 0.01 eV (0.6%), and more held layers by 0.07 eV (3.0%), where the percentages are of those energies' mean size. Its low work function can bring the program's warning of density in the vacuum, but 7.5 Å more vacuum moved the energies of NH₃, NH₂ and Br by at most 0.001 eV (0.1% of their binding). Vibrations are taken on a rigid slab, so by the reduced mass the stretch of a bond to one of its N, other than H's, can be a quarter or more too low.", "method": "Plane-wave PAW DFT in our DFT code. rev-vdW-DF2 made the structures and vibrations, from starts that learned potentials proposed, and r²SCAN+rVV10, optB88-vdW and RPBE are single points on those structures. optB88-vdW is close kin to rev-vdW-DF2, so their agreement shows little, and RPBE has no dispersion, so it binds large fragments too weakly. A star marks what is adsorbed. Each fragment is alone in its cell on a clean face, where a film that grows is crowded and rough. Energies are electronic, with no zero-point energy unless they say so. The slab is Hf40N40, with its lowest 40 atoms held, in a cell of 1.03 nm² by 25 Å, with a dipole correction. Its k-mesh is 2×2 shifted for structures and 3×3 for energies, which are extrapolated from a Gaussian smearing of 0.2 eV. Each energy had a search for lower electronic states. rev-vdW-DF2's also tested for a magnet, and the other methods have spin only where it found one. Wavenumbers are with the slab held still, so by the reduced mass the stretch of a bond to one of its atoms is too low, by up to about half where that atom is much the lighter. Reactants and products are each at their lowest found, and apart, from runs that aren't among those timed here. Atoms count as bonded within 1.22 times the sum of their covalent radii plus 0.1 Å, and hollows of different stacking aren't told apart.", "search": "The learned potential PET-MAD began 18 scans and 40 guesses with the bonds half made, and refined the lowest, which it also tried at 24 other places. Another learned potential climbed from 32 copies of the lowest tops. DFT tried 1 of the lowest paths, and a lower one may exist. Moves between sites and conformers are taken to be faster than the step. One calculator jumped between all these structures, which is the likely cause of any warning on its trajectory's energy.", "known_errors": ["Against 15 barriers of small molecules on Ru, Rh, Ir and NiAl, derived from measurements (three are those of functionals that match molecular beams, one of them RPBE), the mean absolute error was 0.41 eV (46% of the mean size) in rev-vdW-DF2, 0.50 (55%) in r²SCAN+rVV10, 0.35 (39%) in optB88-vdW and 0.16 (18%) in RPBE. On average rev-vdW-DF2 put the 7 from the gas 0.56 eV (77%) too low, the 5 splittings on the surface 0.29 eV (31%) too low and the 3 recombinations 0.28 eV (22%) too high. In rev-vdW-DF2, 29 differences between them of over 0.2 eV (0.87 on average) were 58% off, and 86% had the right sign. So rev-vdW-DF2 missed our pass mark (0.2 eV and 25%, with differences under 50% off and 85% right in sign). RPBE met it. Trends between faces are barely tested. No measured case had a halogen, a precursor or a large ligand, or was on Mo or a silicide.", "In all 26 whole reactions that were checked against tabulated enthalpies (of metal halides, carbonyls and RuO₄), all four methods put the way from the gaseous precursor to the film too far uphill, by a mean 1.6 to 1.9 eV a molecule (47% to 57% of the mean size). Their spread doesn't show this error, and how it's shared among the steps is unknown.", "A random 162 steps were searched again on PET-MAD alone, about three times as hard and from another seed. In rev-vdW-DF2 its top was over 0.1 eV lower (about 14% of a typical barrier) in 24, and that much higher in 11. Only 10 of the lower ones were converged saddles that lead to the products, and those were at most 0.5 eV lower.", "As a test of the program alone, VASP made r²SCAN+rVV10 single points on the same structures for 1099 steps of smaller fragments without spin. Its barriers differed from our DFT code's by a mean 0.004 eV (0.6% of their mean size), and by at most 0.03."], "outcome": "The top is a saddle that was converged on DFT's forces, with a negative curvature along its mode. DFT relaxations from its two sides gave the structures before and after it. Those could stop at 0.05 eV/Å, so either may be a shelf and no true minimum.", "top_above_the_reactants_eV": {"rev-vdW-DF2": 0.97, "r²SCAN+rVV10": 0.96, "optB88-vdW": 0.99, "RPBE": 1.01, "range": "0.05 eV, 5% of their mean size (0.03 eV without RPBE)"}, "reaction_energy_eV": {"rev-vdW-DF2": -0.02, "r²SCAN+rVV10": -0.02, "optB88-vdW": -0.01, "RPBE": -0.3, "range": "0.29 eV, of values near zero (0.01 eV without RPBE)", "signs": "too near zero to tell"}, "rates": {"about": "By transition-state theory, at kT/h over the highest in free energy of the top and the two sides, with no tunnelling, diffusion or count of equivalent paths. Where two fragments meet, a constant is per site, and is to be multiplied by both coverages. The adsorbate's atoms vibrate harmonically on a rigid slab, with imaginary modes and those under 50 cm⁻¹ raised to that, which understates the entropy of what is loosely bound.", "°C": [200, 300, 400], "forward": {"rev-vdW-DF2_zero_point_change_to_the_top_eV": -0.11, "rev-vdW-DF2_prefactor_over_the_top_at_300_°C_per_s": "1.9e+12", "log10_rate_constant_per_s": {"rev-vdW-DF2": [3.1, 4.8, 5.9], "r²SCAN+rVV10": [3.2, 4.8, 6.0], "optB88-vdW": [2.9, 4.5, 5.7], "RPBE": [2.7, 4.4, 5.6], "range": [0.5, 0.4, 0.4], "range_without_RPBE": [0.3, 0.3, 0.3]}}, "backward": {"rev-vdW-DF2_zero_point_change_to_the_top_eV": -0.15, "rev-vdW-DF2_prefactor_over_the_top_at_300_°C_per_s": "2.0e+12", "log10_rate_constant_per_s": {"rev-vdW-DF2": [3.3, 4.9, 6.1], "r²SCAN+rVV10": [3.5, 5.0, 6.2], "optB88-vdW": [3.1, 4.8, 5.9], "RPBE": [-0.1, 2.1, 3.6], "range": [3.6, 2.9, 2.6], "range_without_RPBE": [0.4, 0.2, 0.3]}}}, "in_rev-vdW-DF2": {"apart": {"Hf(N(CH3)2)2(NH3)*": "Hf to 4 Hf and 1 N; N to 1 Hf (×2)", "Hf(HN(CH3)2)(N(CH3)2)(NH2)*": "Hf to 4 Hf and 1 N; N to 1 Hf (×2)"}, "along_the_path": {"before": {"eV_against_the_top_on_the_structures_mesh": -0.96, "parting_N20–H21_Å": 1.02, "forming_N15–H21_Å": 2.95, "bonded": "Hf to 4 Hf and 1 N; N to 1 Hf (×2)"}, "top": {"eV_against_the_top_on_the_structures_mesh": 0.0, "parting_N20–H21_Å": 1.34, "forming_N15–H21_Å": 1.3, "bonded": "Hf to 4 Hf and 1 N; N to 1 Hf (×2)"}, "after": {"eV_against_the_top_on_the_structures_mesh": -0.29, "parting_N20–H21_Å": 1.91, "forming_N15–H21_Å": 1.05, "bonded": "Hf to 4 Hf and 1 N; N to 1 Hf (×2)"}}, "at_the_top": {"bonds_to_the_slab_Å": {"Hf1–N(s)": [2.14], "Hf1–Hf(s)": [3.08, 3.14, 3.14, 3.17], "N6–Hf(s)": [2.34], "N15–Hf(s)": [2.44]}, "own_bonds_Å": {"Hf1–N6": 2.17, "C2–N6": 1.47, "N6–C7": 1.47, "Hf1–N15": 2.74, "C11–N15": 1.47, "N15–C16": 1.47, "Hf1–N20": 2.23, "Hf1–H21": 2.25, "N15–H21": 1.3, "N20–H21": 1.34}, "bader_charge_e": -0.32, "bader_charges_e": {"Hf1": 1.2, "C2": 0.29, "N6": -1.22, "C7": 0.29, "C11": 0.28, "N15": -1.15, "C16": 0.28, "N20": -1.26}, "work_function_eV": {"clean": 2.87, "with_it": 2.4}, "d_band_centre_of_the_bonded_atoms_when_clean_eV": 1.44, "largest_move_of_a_slab_atom_Å": 0.15, "wavenumbers_cm-1": "1109i 51 76 85 87 95 98 135 143 155 162 205 226 229 250 259 262 266 282 303 392 399 414 431 444 487 544 597 875 889 1018 1027 1046 1062 1100 1101 1105 1114 1197 1202 1351 1363 1384 1389 1410 1415 1426 1429 1433 1445 1447 1452 1455 1582 1651 2797 2797 2839 2846 2880 2883 2886 2889 2980 2983 2990 2992 3375 3462", "structure_Å": "Hf1 0.00 0.00 2.10; C2 -2.97 0.23 2.96; H3 -3.00 -0.79 2.55; H4 -2.81 0.18 4.05; H5 -3.95 0.72 2.79; N6 -1.91 1.01 2.30; C7 -1.85 2.34 2.92; H8 -1.77 2.27 4.02; H9 -1.00 2.91 2.53; H10 -2.79 2.91 2.71; C11 3.63 -0.56 2.82; H12 3.81 -0.64 3.91; H13 4.52 -1.01 2.32; H14 3.55 0.50 2.55; N15 2.40 -1.27 2.42; C16 2.51 -2.68 2.81; H17 2.68 -2.79 3.90; H18 3.38 -3.17 2.32; H19 1.58 -3.21 2.55; N20 0.69 -0.35 4.19; H21 1.63 -0.86 3.38; H22 0.28 -1.07 4.79; H23 1.06 0.40 4.78; Hf(s) 1.12 2.01 -0.02; Hf(s) 2.12 -1.08 0.00; Hf(s) -1.99 0.99 -0.04; Hf(s) -0.96 -2.11 -0.02; N(s) 0.06 -0.04 -0.03"}}, "notes": ["Past the top further bonds part, to give Hf(N(CH3)2)(NH2)* + HN(CH3)2*, so the path doesn't end at the equation's products, and any backward rate follows only from detailed balance."], "run_times": ["a search for a fragment's poses with the learned potential PET-MAD (103 atoms): 763 s on 16 vCPUs (Intel Xeon).", "a search for a step's saddles with the learned potential PET-MAD (103 atoms): 640 s on 16 vCPUs (AMD EPYC).", "rev-vdW-DF2 search for a saddle and its ends in our DFT code, with the learned potential PET-MAD choosing the steps (103 atoms): 574 s on 16 vCPUs (AMD EPYC).", "rev-vdW-DF2 relaxation of a slab in our DFT code (80 atoms): 41 s on 16 vCPUs (AMD EPYC).", "rev-vdW-DF2 single point on a slab in our DFT code, with a search for lower electronic states, 3 runs (80 to 103 atoms): 50 to 641 s each on 16 vCPUs (AMD EPYC, Intel Xeon).", "r²SCAN+rVV10 single point on a slab in our DFT code, with a search for lower electronic states, 2 runs (80 to 103 atoms): 185 to 635 s each on 16 vCPUs (AMD EPYC, Intel Xeon).", "optB88-vdW single point on a slab in our DFT code, with a search for lower electronic states, 2 runs (80 to 103 atoms): 68 to 85 s each on 16 vCPUs (AMD EPYC).", "RPBE single point on a slab in our DFT code, with a search for lower electronic states, 2 runs (80 to 103 atoms): 60 to 240 s each on 16 vCPUs (AMD EPYC, Intel Xeon).", "searches for saddles and their ends with a learned potential, and not DFT (103 atoms): 18 s on one shared H100.", "rev-vdW-DF2 force constants of an adsorbate by finite differences in our DFT code, 4 runs (103 atoms): 661 to 1,460 s each on 16 vCPUs (AMD EPYC, Intel Xeon)."]}